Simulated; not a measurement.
{"formula": "Ni3Rh3Ir2", "space_group": "C2/m", "property": "magnetocrystalline anisotropy and orbital moments", "method": {"name": "r²SCAN with spin–orbit coupling, in the projected form, by second variation, summed by tetrahedra, without the spins' canting", "program": "dft", "known_error": "On 20 ferromagnetic metals in our tests, given their measured structures and orders, it had the measured easy direction for 16 and the anisotropy constant within a factor of two for 10, but another order can reverse its sign. r²SCAN has no unique form for spins that can tilt. On 60 random magnets with small cells, in the DFT code but with smearing, older PAW data and coarser k-meshes, the spin–orbit part in its multicollinear form, which we trust less, differed from the projected form's by a median of 21%, and had the other sign for 6."}, "notes": ["The anisotropy field is 2K/M, the magnetic hardness is √(K/μ₀M²), and the bound on the energy product is for a coercivity as large as that field.", "The anisotropy is for 0 K, and includes the dipolar energy. We haven't tested the orbital moments against measurements.", "An element's sites are numbered as they come in the structure.", "The remaining notes are on the crystal's structure and ground state.", "r²SCAN can give a metal moments that are too large, or that the real one lacks, and can choose the wrong order."], "caution": "Some of these results are doubtful; see the notes after them.", "structure": {"cell": {"a": 5.245, "b": 10.442, "c": 4.558, "beta": 124.64}, "sites": [["Ni", "2a", 0, 0, 0], ["Ni", "4h", 0, 0.3787, 0.5], ["Rh", "2b", 0, 0.5, 0], ["Rh", "4h", 0, 0.1268, 0.5], ["Ir", "4g", 0, 0.2462, 0]], "relaxed_in": "r²SCAN", "starting_structure": "a calculated one from the Alexandria database"}, "values": {"anisotropy_constant_MJ_per_m3": 0.89, "anisotropy_energy_meV_per_magnetic_atom": 0.14, "easy_axis": "[1 0 0.72]", "hard_axis": "[−0.07 0 1]", "direction_is_clear_of_the_k_point_error": true, "anisotropy_field_T": 5.4, "magnetic_hardness_parameter": 2.54, "bound_on_the_energy_product_kJ_per_m3": 35, "spin_magnetisation_T": 0.42, "orbital_moments_μB": {"spins along [1 0 0.72]": {"Ni1": 0.021, "Ni2": 0.038, "Rh1": 0.052, "Rh2": 0.037, "Ir": -0.01}, "spins along b": {"Ni1": 0.05, "Ni2": 0.039, "Rh1": 0.026, "Rh2": 0.031, "Ir": 0.012}}}, "ground_state": {"method": "r²SCAN", "program": "dft", "energy_above_hull_meV_per_atom": 51, "magnetic_order": "ferromagnetic"}, "notes_on_the_results": {"notes": ["Spin–orbit coupling is added to the collinear state by second variation. In r²SCAN the spin moments within atomic spheres are Ni1 0.68, Ni2 0.83, Rh1 0.48, Rh2 0.30, Ir 0.24 μB. The magnetic atoms are taken to be those of Ni1, Ni2 and Rh1.", "The easiest direction is [1 0 0.72]. Spins along b cost 0.143 meV per magnetic atom more, and along [−0.07 0 1], the hardest, 0.294. The barrier between the first two is K = 0.89 MJ/m³, to within about 0.25 from the k-points and how they are summed.", "In meV per magnetic atom, the energy along b less that along [1 0 0.72] is made of +0.214 from spin–orbit coupling in second variation with smearing, −0.071 from removing the smearing and +0.000 from the dipolar fields between the atoms (without a sample's shape). Half the change in each element's spin–orbit energy is Ni −0.052, Rh −0.310, Ir +0.553. That splits what two elements cause together equally between them, and would add up to the first part if second order were exact.", "Orbital moments are means over a site's atoms, projected on orthogonalised (Löwdin) atomic orbitals, in second variation, and positive where parallel to the atom's spin.", "The elements' parts nearly cancel, so second variation may be far off a self-consistent result.", "The dipolar part is summed over the spin density of the run without spin–orbit coupling. It leaves out each atom's field on itself, taking an atom to be all the points that lie nearest to it.", "In its projected form, r²SCAN sees the spin density only along the direction that is being tested, so a tilt of the spins away from that direction has no exchange field. Symmetry lets the spins cant when they lie along some of these directions. The projected form leaves out the energy of that canting, which can exceed the whole anisotropy, and reverse its sign.", "The finest k-mesh has 10,368 points. The directions' energies are summed on it by tetrahedra, which have no smearing but converge more slowly with the k-mesh. The density, the spin and orbital moments and the elements' shares have a Gaussian smearing of 0.1 eV. The PAW data and the cutoff, of 627 eV, are the defaults of the DFT code."]}, "run_times": {"this_property": ["r²SCAN single point (8 atoms, 384 k-points, spin-polarised): 68 s on 8 vCPUs (Intel Xeon).", "NumPy and SciPy, dipolar sum over the spin density: 5 s on 8 vCPUs (Intel Xeon).", "r²SCAN single point with force-theorem magnetic anisotropy, continued from the converged state, 2 runs (8 atoms, 384 k-points, spin-polarised): 11 min (3,072-point k-mesh for the non-self-consistent bands) and 26 min (10,368-point k-mesh for the non-self-consistent bands) on 8 vCPUs (Intel Xeon).", "Together these used 5.1 vCPU-hours."]}}